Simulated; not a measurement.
{"formula": "TaW7", "space_group": "P4/mmm", "property": "plasma frequency and Fermi velocity", "method": {"name": "r²SCAN", "program": "The DFT code and BoltzTraP2 26.3.1", "known_error": "In our tests on 28 metals, its plasma frequencies missed the measured ones by 13% in the median and were mostly too high, most of all in the magnets Fe and FeSn, at 1.7 and 2.6 times the measured."}, "notes": ["BoltzTraP2 interpolated the bands from 990 irreducible k-points. The sums over the Fermi surface are at 300 K, without spin–orbit coupling. The plasma frequency is Drude's, unscreened. All electrons are taken to have one mean free path λ, which isn't calculated. Correlations that make electrons heavier are left out."], "values": {"plasma_frequency_eV": 6.21, "rms_fermi_velocity_1e5_m_per_s": 8.81, "resistivity_times_mean_free_path_1e-16_ohm_m2": 12.7, "lowest_plasma_frequency_eV": 6.17, "highest_plasma_frequency_eV": 6.23, "resistivity_times_mean_free_path_along_best_axis_1e-16_ohm_m2": 12.5, "resistivity_times_mean_free_path_along_worst_axis_1e-16_ohm_m2": 12.8}, "structure": {"cell": {"a": 4.498, "c": 6.374}, "sites": [["Ta", "1a", 0, 0, 0], ["W", "1b", 0, 0, 0.5], ["W", "1c", 0.5, 0.5, 0], ["W", "1d", 0.5, 0.5, 0.5], ["W", "4i", 0, 0.5, 0.2524]], "relaxed_in": "r²SCAN", "starting_structure": "a calculated one from the Open Quantum Materials Database"}, "ground_state": {"method": "r²SCAN", "program": "dft", "energy_above_hull_meV_per_atom": 2, "magnetic_order": "none"}, "notes_on_the_results": {"notes": ["The plasma frequency is 6.23 eV in the ab plane and 6.17 along c, with a root mean square of 6.21.", "The resistivity times λ is 12.8 × 10⁻¹⁶ Ω m² in the ab plane and 12.5 along c, with a harmonic mean of 12.7."]}, "run_times": {"this_property": ["r²SCAN single point with band energies, 2 runs (8 atoms, 360 k-points): 14 s (bands at 72 k-points) and 16 s (bands at 168 k-points) on 4 vCPUs (AMD EPYC).", "r²SCAN single point with band energies, 5 runs (8 atoms, 360 k-points): from 8 s (bands at 320 k-points) to 18 s (bands at 990 k-points) on 16 vCPUs (AMD EPYC), summing to 54 s.", "BoltzTraP2, band interpolation and Boltzmann transport, 4 runs (8 atoms): from 17 s (11 bands, 168 irreducible k-points) to 27 s (12 bands, 990 irreducible k-points) on 4 vCPUs (AMD EPYC), summing to 86 s.", "Together these used 22 vCPU-minutes."]}}